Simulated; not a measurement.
{"title": "Selective deposition: Ru(tmm)(CO)₃ [tricarbonyl(trimethylenemethane)ruthenium] on a layer of the inhibitor MeSH [methanethiol] on bare Cu(111)", "layer": {"each_molecule_binds_by": "MeSH → CH₃S* + ½ H₂", "molecules_in_the_full_cell": 9, "molecules_per_nm2": 6.1, "note": "The layer is taken as given here, whether or not it would form and last at a process's temperature."}, "notation": "A star marks what is bound to the surface, and an inhibitor's group is written as its formula in square brackets.", "series": [{"series": "Selective deposition: Ru(tmm)(CO)₃ [tricarbonyl(trimethylenemethane)ruthenium] on a layer of MeSH [methanethiol] on each surface", "what_changes": "the surface"}, {"series": "Selective deposition: each precursor on a layer of MeSH [methanethiol] on bare Cu(111)", "what_changes": "the precursor"}, {"series": "Selective deposition: Ru(tmm)(CO)₃ [tricarbonyl(trimethylenemethane)ruthenium] on a layer of each inhibitor on bare Cu(111)", "what_changes": "the inhibitor"}], "method": {"slab": "The slab was cut from the bulk crystal, with 4 atomic layers. The lowest 2 are held at the bulk's places. Its pattern was then repeated in a wider cell. Learned potentials proposed the layer's packing. For this record DFT relaxed all but the 54 held atoms of the slab's 153 (Cu₁₀₈C₉H₂₇S₉), in a periodic cell of 13.08 by 13.08 Å at 120° (1.48 nm²) that is 30 Å high. Those atoms and that height are the full layer's.", "dft": "Plane-wave PAW DFT, with a cutoff of 540 eV (around which the plane waves fade out), a 2×2 mesh of k-points shifted from Γ by 0.5 and 0.5 of a step, Gaussian smearing of 0.2 eV and a dipole correction. Each gas is one molecule in a box, at the same cutoff. Structures were converged on r²SCAN+rVV10's own forces, to 0.05 eV/Å, or at worst 0.1, unless a doubt says otherwise, by our optimiser, in which a learned potential only chooses the next point. Each energy is then a single point with a search for lower electronic states, magnetic ones included. The values in optB88-vdW and rev-vdW-DF2 are such single points on r²SCAN+rVV10's structures, and not those methods' own minima or saddles.", "search": "The structures were proposed by the potential PET-MAD (PET-MAD-S 1.6, learned from r²SCAN without spin), with D3(BJ) added. For binding, the whole precursor was dropped on the layer from up to 32 starts, and the lowest were briefly annealed with the layer. A reaction's own start counts as bound too, unless the potential's way in to it has a hump that would hinder it. A lower start behind such a hump is noted, or listed as a reaction if it binds by over 1.8 eV. Each search's energies count from the lowest, in DFT, of a few forms of the layer alone, among them any lower one that it had itself made. These reactions were searched, unless a note says otherwise: up to three sorts with the face itself, at the roomiest places that the layer leaves, and the likeliest of a few sorts of attack on the inhibitor. For each, the precursor was lowered into the layer from up to 32 starts, held with its bonds half made, and annealed. The lowest structures were climbed to saddles, or scanned along those bonds. Where the top was low, the precursor was also drawn back out by stages, to look for a higher point on its way in. DFT then converged the best path's top and its products, but didn't follow the path between them. A saddle has a negative curvature in DFT along the reacting bonds, and may have soft unstable motions besides. Where none was reached, the top is a structure that springs held, without the springs' energy, which can lie above or below the true saddle. Where the way in has a top too, the values are for the one whose free energy at 500 K is estimated to be higher, and each rate takes whichever is higher by its own method and temperature. A second learned potential also annealed some of the best structures, and its structure is used where DFT found that clearly lower. A lower pose or path, or another reaction altogether, may exist.", "states": "All of these are r²SCAN+rVV10's, unless a key names another method. An atom's number is its place in the cell, and a bonded neighbour is any atom within about 1.3 times the sum of the covalent radii, which at a saddle can be a mere contact. Energies count from the surface before the step, with any arriving gas far away. The dipole is the whole cell's, and is positive where its positive end is on top. The room above a site is the mean distance to the inhibitors' nearest heavy atom from points 1.5, 3 and 4.5 Å above it, each counted up to 6 Å. Positions are those of the precursor and the atoms that hold it, with the vacuum along +z.", "rates": "Rates are by transition-state theory, from each named method's energies on r²SCAN+rVV10's structures, with a value for each temperature. The spread is the range of the methods' logarithms. rev-vdW-DF2 and optB88-vdW are close kin, so their agreement shows little. Gases are ideal, with their translation, rigid rotation, symmetry number and spin. Estimated vibrations come from a rule of ours, which turns a gas's rigid motions into soft vibrations and is fitted to calculated ones, so their prefactors are only typical ones. On 919 calculated states, most of them outside that fit, it misses the free energy's thermal part by 12% on average (about 13-fold in a rate at 280 °C), and by far more with bulky ligands, so it's shifted to match a like calculated state where there is one. For a bulky precursor that is bonded or reacting on an insulator's layer, that shift instead comes from fits of ours to how tightly its structure is held, made on about 4,000 calculated states. With each face left out in turn, they miss those states' thermal part by 5% on average (about threefold in a rate at 250 °C). They're less sure in the most crowded states, and at a top that is no saddle. On a conductor's layer the same fits are used, and are less sure, since they were made on insulators. They're corrected there by half of their mean miss on the clean face, for that precursor or else for others. Every site is taken to cover 0.2 nm², to match the calculated one, to ignore its neighbours and to trap each molecule that strikes it while it's empty. Desorption follows from that by detailed balance. “At once” marks a constant over kT/h, about 10¹³ s⁻¹, where this theory fails and no spread is given. A reaction's rate is how fast an unreacted site is converted for good, if that were its only reaction. A product can fall back until its by-product leaves, or until a further step uses it up, which is assumed to take a second. Only the time that a site spends unreacted is counted, so a rate can exceed that step's. The rate includes the wait for a molecule, so it can't exceed the collisions, and methods that all reach that limit may still differ on the barrier. Tunnelling, other conformers and a weakly bound molecule's free gliding are left out, so the spread isn't the whole error. These are single steps on an ideal face, and not rates of growth."}, "known_errors": ["This method's transition states missed our check against measurements: r²SCAN+rVV10 put 18 of 19, mostly of small molecules on silicon and metals, lower against the gas than experiments do, and was off by 0.38 eV on average (76% of their mean size, or 3.7 decades in a rate at 250 °C), and rev-vdW-DF2 by 0.30 eV (59%). A second check judged r²SCAN+rVV10's mean errors by pass marks that we fixed beforehand. Its measurements are mostly of small molecules, and its desorptions mostly of weakly bound ones, near 200 K. The 55 free-energy barriers to desorption from metals were 22% off, mostly too high, which passes, but is no better than guessing one value for all (rev-vdW-DF2 was 30% off, mostly too low, and misses). Without Au and Ag r²SCAN+rVV10's error is 32%, which would miss. The 31 on bare oxides and graphite were 18% off, which passes (rev-vdW-DF2 was 29% off, and misses). The 20 prefactors of desorption were 1.5 decades off, mostly too high, which only just passes, but is no better than guessing one value for all. The 16 free-energy barriers to a first reaction on metals were 26% off, mostly too low, which misses (rev-vdW-DF2 was 26% off, mostly too low, and misses). The 14 free-energy barriers to a layer's decomposition on metals were 51% off, mostly too high, which misses, and is no better than guessing one value for all (rev-vdW-DF2 was 50% off, and misses). The worst was four times too high, in a perfect layer that left its fragments no free site, and 3 more layers gave no value. The 10 chances that a precursor reacts at a collision were 4.2 decades off, too high in 8, which misses, and is no better than guessing one value for all (rev-vdW-DF2 was 4.0 decades off, too high in 8, and misses). About half of those references are our estimates from the dose that saturates a face, whereas the calculation is for its best site. The 12 chances that H₂ or CH₄ reacts at a collision with a metal were 1.6 decades off, too high in 12, which passes (rev-vdW-DF2 was 1.0 decades off, too high in 10, and passes). The 43 full layers' densities were 27% off, which misses. On metals the outcome was right for 42 of 43 molecules that react on heating, and 18 of 27 that leave whole, which misses. Another 5 of its slowest cases hadn't ended. No rate was checked for a precursor of Mo, Ru or Hf, on a native oxide, or for any precursor on a layer.", "The layer is one packing in a small periodic cell, on an ideal slab, and a missing molecule repeats in every cell. A real layer has a range of gaps, and boundaries and dirt, and can spread aside to make room. A co-reactant can also change it, as by hydrolysing a silane's remaining ligands. So these numbers don't say whether a real film grows. No barrier in a layer has been checked against a measurement.", "Forty cases on layers were searched again, from another seed and with twice the effort. In r²SCAN+rVV10, 76 bound states moved by 0.06 eV on average (5% of the binding), and three were lower by 0.2 to 0.9 eV. 126 reactions' tops moved by 0.15 eV (13% of their mean distance from the gas's level): 12 were lower by 0.2 to 1.3 eV, and 14 higher by 0.2 to 1.0. So the fastest rate at 250 °C moved over a hundredfold on 17 of 75 faces. Both searches share their potentials and their rules for sites, and can miss the same path.", "Outside the rates, energies are electronic ones, extrapolated to no smearing, with no zero-point, thermal or entropy terms and no spin–orbit coupling. They hold for this slab and coverage, and the slab's size wasn't varied for this case.", "These are calculated steps on ideal slabs, and no forecast of whether or where a film grows, even where the methods agree. A rule that we built on such steps called 22 of 50 published cases of selective deposition rightly (44%), where always saying “no selectivity” gets 25."], "on_the_full_layer": {"the_layer_alone": {"room_above_the_roomiest_site_Å": 2.1, "work_function_eV": 3.33, "dipole_e_Å": 1.32}, "binding": {"value": {"quantity": "adsorption energy of the whole precursor, which is negative where it binds", "eV": {"r²SCAN+rVV10": -0.5, "optB88-vdW": -0.68, "rev-vdW-DF2": -0.47}, "agreement": "The slab's 3 methods with dispersion agree on the sign, and span 0.21 eV, or 42% of r²SCAN+rVV10's value."}, "held_by": "no bond or hydrogen bond, going by distances", "shortest_distances_Å": {"its H to an inhibitor's H": 2.21}, "height_of_its_Ru_above_the_undisturbed_layer's_highest_heavy_atom_Å": 3.3, "bader_charge_of_the_bound_molecule_e": -0.01}, "reactions": [{"sort": "scission of its Ru–CO bond", "equation": "Ru(tmm)(CO)₃ → Ru(tmm)(CO)₂* + CO*", "outcome": "Its products didn't keep their bonds as DFT relaxed them."}, {"sort": "scission of its Ru–tmm bond", "equation": "Ru(tmm)(CO)₃ → Ru(CO)₃* + tmm*", "outcome": "Its products didn't keep their bonds as DFT relaxed them."}, {"sort": "an attack at a lone pair of the inhibitor's S", "equation": "[CH₃S]* + Ru(tmm)(CO)₃ → [CH₃S]Ru(tmm)(CO)₂* + CO", "outcome": "DFT converged a saddle. On the way in between the inhibitors, the potential found no hump that lay above both its own top of the reaction and a level 1.1 eV under the gas.", "doubts": ["Its by-product was started where a simple model of dispersion holds it well, so it may bind more strongly elsewhere on the surface.", "Some of these results are doubtful; see the notes after them."], "values": [{"quantity": "energy of the saddle, from the layer and the gas apart", "eV": {"r²SCAN+rVV10": 1.51, "optB88-vdW": 1.3, "rev-vdW-DF2": 1.6}, "agreement": "The slab's 3 methods with dispersion agree on the sign, and span 0.30 eV, or 20% of r²SCAN+rVV10's value."}, {"quantity": "barrier, from the bound precursor to the saddle", "eV": {"r²SCAN+rVV10": 2.01, "optB88-vdW": 1.97, "rev-vdW-DF2": 2.07}, "agreement": "The slab's 3 methods with dispersion span 0.10 eV, or 5% of r²SCAN+rVV10's value."}, {"quantity": "reaction energy with all the products on the surface, from the layer and the gas apart", "eV": {"r²SCAN+rVV10": 0.82, "optB88-vdW": 0.6, "rev-vdW-DF2": 0.91}, "agreement": "The slab's 3 methods with dispersion agree on the sign, and span 0.31 eV, or 38% of r²SCAN+rVV10's value."}, {"quantity": "reaction energy with its last product in the gas, from the layer and the gas apart", "eV": {"r²SCAN+rVV10": 0.98, "optB88-vdW": 0.81, "rev-vdW-DF2": 1.05}, "agreement": "The slab's 3 methods with dispersion agree on the sign, and span 0.24 eV, or 24% of r²SCAN+rVV10's value."}], "states": [{"state": "the reaction's top", "energy_eV": 1.51, "lengths_Å": {"Ru154–S140": 3.29, "Ru154–C165": 2.81}, "height_of_its_Ru_above_the_undisturbed_layer's_highest_heavy_atom_Å": 1.9, "bonded_neighbours_Å": {"S140": "C139 1.83, Cu86 2.31, Cu84 2.33", "Ru154": "C167 1.87, C169 1.88, C156 2.07, C158 2.14, C155 2.26, C157 2.30", "C165": "O166 1.14"}, "bader_charges_e": {"S140": -0.37, "Ru154": 0.85, "C165": 1.14}, "work_function_eV": 3.62, "dipole_e_Å": 1.08}, {"state": "the products on the surface", "energy_eV": 0.82, "lengths_Å": {"Ru154–S140": 2.58, "Ru154–C165": 6.5}, "height_of_its_Ru_above_the_undisturbed_layer's_highest_heavy_atom_Å": 1.3, "bonded_neighbours_Å": {"S140": "C139 1.82, Cu86 2.41, Cu84 2.41, Ru154 2.58", "Ru154": "C169 1.87, C167 1.88, C156 2.07, C158 2.17, C155 2.27, C157 2.28, S140 2.58", "C165": "O166 1.13"}, "bader_charges_e": {"S140": -0.38, "Ru154": 0.84, "C165": 1.21}, "work_function_eV": 3.92, "dipole_e_Å": 0.83}, {"state": "the surface without what leaves", "energy_eV": 0.98, "lengths_Å": {"Ru154–S140": 2.58}, "height_of_its_Ru_above_the_undisturbed_layer's_highest_heavy_atom_Å": 1.3, "bonded_neighbours_Å": {"S140": "C139 1.82, Cu86 2.41, Cu84 2.41, Ru154 2.58", "Ru154": "C169 1.87, C167 1.88, C156 2.07, C158 2.17, C155 2.27, C157 2.27, S140 2.58"}, "bader_charges_e": {"S140": -0.38, "Ru154": 0.84}, "work_function_eV": 3.91, "dipole_e_Å": 0.84}], "positions_Å": {"the reaction's top": "Cu84 0.70 3.78 12.23; Cu86 0.69 1.28 12.24; C139 -1.13 2.54 14.78; S140 0.60 2.52 14.19; Ru154 1.36 2.75 17.38; C155 -0.17 1.13 17.80; C156 0.04 2.09 18.83; C157 -0.46 3.41 18.62; C158 1.36 2.06 19.40; H159 0.27 0.15 17.92; H160 -1.06 1.19 17.20; H161 -0.23 4.18 19.34; H162 -1.37 3.54 18.05; H163 1.63 2.82 20.12; H164 1.85 1.10 19.54; C165 0.15 5.05 16.32; O166 0.00 6.05 16.83; C167 2.68 1.52 16.87; O168 3.47 0.68 16.82; C169 2.54 4.19 17.65; O170 3.29 5.03 17.91"}, "notes_on_the_results": {"doubts": ["Its saddle wasn't followed down to the reactants and the products."]}}], "not_searched": ["The clean face's reaction Ru(tmm)(CO)₃ → C₇H₅O₃Ru* + H*, by C–H scission wasn't searched here."], "rates": {"celsius": [150, 250, 350], "gas_pressure_Pa": 10, "log10_collisions_with_a_site_per_second": [4.2, 4.2, 4.1], "the_whole_molecule": {"vibrations": "estimated", "entropy_of_adsorption_J_per_mol_K_at_250_C_and_1_bar": -184, "desorption": {"log10_rate_constant_per_second": {"r²SCAN+rVV10": [12.9, "at once", "at once"], "rev-vdW-DF2": ["at once", "at once", "at once"], "optB88-vdW": [10.8, 12.1, 13.0]}}, "log10_share_of_sites_taken_if_it_did_not_react": {"r²SCAN+rVV10": [-8.7, -9.7, -10.3], "rev-vdW-DF2": [-9.0, -9.9, -10.5], "optB88-vdW": [-6.6, -8.0, -8.9], "spread": [2.4, 1.9, 1.6]}}, "reactions": [{"equation": "[CH₃S]* + Ru(tmm)(CO)₃ → [CH₃S]Ru(tmm)(CO)₂* + CO, where the inhibitor's group is in square brackets", "vibrations": "estimated", "over_its_transition_state_from_the_bound_molecule": {"log10_prefactor_per_second_at_250_C": 13.3, "arrhenius_activation_energy_eV_at_250_C": {"r²SCAN+rVV10": 1.95, "rev-vdW-DF2": 2.01, "optB88-vdW": 1.91}, "log10_rate_constant_per_second": {"r²SCAN+rVV10": [-9.8, -5.4, -2.4], "rev-vdW-DF2": [-10.6, -6.0, -2.9], "optB88-vdW": [-9.4, -5.1, -2.1], "spread": [1.2, 0.9, 0.8]}}, "log10_reverse_rate_constant_per_second": {"r²SCAN+rVV10": [4.4, 6.0, 7.0], "rev-vdW-DF2": [4.5, 6.0, 7.0], "optB88-vdW": [4.4, 5.9, 7.0], "spread": [0.1, 0.1, 0.0]}, "desorption_of_its_by_product": "at once", "log10_chance_that_a_colliding_molecule_reacts_before_it_leaves": {"r²SCAN+rVV10": [-22.8, -19.3, -16.8], "rev-vdW-DF2": [-23.8, -20.1, -17.5], "optB88-vdW": [-20.2, -17.2, -15.1], "spread": [3.6, 2.9, 2.4]}, "log10_rate_per_site_per_second": {"r²SCAN+rVV10": [-18.5, -15.1, -12.7], "rev-vdW-DF2": [-19.6, -15.9, -13.4], "optB88-vdW": [-16.0, -13.0, -11.0], "spread": [3.6, 2.9, 2.4]}}]}}, "on_the_layer_with_one_molecule_missing": {"the_layer_alone": {"room_above_the_roomiest_site_Å": 2.9, "work_function_eV": 3.52, "dipole_e_Å": 1.16}, "binding": {"value": {"quantity": "adsorption energy of the whole precursor, which is negative where it binds", "eV": {"r²SCAN+rVV10": -0.82, "optB88-vdW": -0.93, "rev-vdW-DF2": -0.71}, "agreement": "The slab's 3 methods with dispersion agree on the sign, and span 0.22 eV, or 27% of r²SCAN+rVV10's value."}, "held_by": "no bond or hydrogen bond, going by distances", "shortest_distances_Å": {"its H to an inhibitor's C": 2.67}, "height_of_its_Ru_above_the_undisturbed_layer's_highest_heavy_atom_Å": 2.4, "bader_charge_of_the_bound_molecule_e": -0.03}, "reactions": [{"sort": "scission of its Ru–CO bond", "equation": "Ru(tmm)(CO)₃ → Ru(tmm)(CO)₂* + CO*"}, {"sort": "scission of its Ru–tmm bond", "equation": "Ru(tmm)(CO)₃ → Ru(CO)₃* + tmm*", "outcome": "Its products didn't keep their bonds as DFT relaxed them."}, {"sort": "an attack at a lone pair of the inhibitor's S", "equation": "[CH₃S]* + Ru(tmm)(CO)₃ → [CH₃S]Ru(tmm)(CO)₂* + CO"}], "not_searched": ["The clean face's reaction Ru(tmm)(CO)₃ → C₇H₅O₃Ru* + H*, by C–H scission wasn't searched here."], "rates": {"celsius": [150, 250, 350], "gas_pressure_Pa": 10, "log10_collisions_with_a_site_per_second": [4.2, 4.2, 4.1], "the_whole_molecule": {"vibrations": "estimated", "entropy_of_adsorption_J_per_mol_K_at_250_C_and_1_bar": -184, "desorption": {"log10_prefactor_per_second_at_250_C": 17.6, "arrhenius_activation_energy_eV_at_250_C": {"r²SCAN+rVV10": 0.7, "rev-vdW-DF2": 0.59, "optB88-vdW": 0.82}, "log10_rate_constant_per_second": {"r²SCAN+rVV10": [9.1, 10.8, 11.8], "rev-vdW-DF2": [10.4, 11.8, 12.7], "optB88-vdW": [7.8, 9.7, 10.9], "spread": [2.6, 2.1, 1.8]}}, "log10_share_of_sites_taken_if_it_did_not_react": {"r²SCAN+rVV10": [-4.9, -6.6, -7.7], "rev-vdW-DF2": [-6.2, -7.7, -8.6], "optB88-vdW": [-3.6, -5.5, -6.8], "spread": [2.6, 2.2, 1.8]}}, "reactions": [{"equation": "Ru(tmm)(CO)₃ → Ru(tmm)(CO)₂* + CO*"}, {"equation": "[CH₃S]* + Ru(tmm)(CO)₃ → [CH₃S]Ru(tmm)(CO)₂* + CO, where the inhibitor's group is in square brackets", "vibrations": "estimated", "over_its_transition_state_from_the_bound_molecule": {"log10_prefactor_per_second_at_250_C": 12.6, "arrhenius_activation_energy_eV_at_250_C": {"r²SCAN+rVV10": 1.59, "rev-vdW-DF2": 1.77, "optB88-vdW": 1.79}, "log10_rate_constant_per_second": {"r²SCAN+rVV10": [-6.3, -2.7, -0.2], "rev-vdW-DF2": [-8.5, -4.4, -1.7], "optB88-vdW": [-8.7, -4.6, -1.8], "spread": [2.4, 1.9, 1.6]}}, "log10_reverse_rate_constant_per_second": {"r²SCAN+rVV10": [0.0, 2.4, 4.1], "rev-vdW-DF2": [1.3, 3.4, 4.9], "optB88-vdW": [1.9, 4.0, 5.4], "spread": [1.9, 1.6, 1.3]}, "desorption_of_its_by_product": {"log10_prefactor_per_second_at_250_C": 16.1, "arrhenius_activation_energy_eV_at_250_C": {"r²SCAN+rVV10": 0.83, "rev-vdW-DF2": 0.64, "optB88-vdW": 0.58}, "log10_rate_constant_per_second": {"r²SCAN+rVV10": [6.2, 8.1, 9.4], "rev-vdW-DF2": [8.5, 10.0, 11.0], "optB88-vdW": [9.2, 10.5, 11.4], "spread": [3.0, 2.4, 2.0]}}, "log10_chance_that_a_colliding_molecule_reacts_before_it_leaves": {"r²SCAN+rVV10": [-15.4, -13.4, -12.1], "rev-vdW-DF2": [-18.9, -16.3, -14.4], "optB88-vdW": [-16.5, -14.3, -12.8], "spread": [3.5, 2.9, 2.3]}, "log10_rate_per_site_per_second_if_it_were_the_only_reaction": {"r²SCAN+rVV10": [-11.2, -9.3, -7.9], "rev-vdW-DF2": [-14.7, -12.1, -10.3], "optB88-vdW": [-12.3, -10.1, -8.7], "spread": [3.5, 2.8, 2.4]}}]}}, "run_times": ["annealing of the layer with the learned potential PET-MAD and D3(BJ), 2 runs (148 to 153 atoms): 693 to 1,092 s each on 16 vCPUs (AMD EPYC).", "search for the precursor's poses on the layer with the learned potential PET-MAD and D3(BJ), 2 runs (165 to 170 atoms): 742 to 1,160 s each on 16 vCPUs (Intel Xeon).", "search for the precursor's reaction in the layer with the learned potential PET-MAD and D3(BJ), 6 runs (165 to 170 atoms): 2,793 to 4,349 s each on 16 vCPUs (AMD EPYC, Intel Xeon).", "r²SCAN+rVV10 relaxation of a molecule in the DFT code, with the learned potential PET-MAD choosing the steps, 2 runs (2 to 17 atoms): 14 to 42 s each on 8 vCPUs (AMD EPYC).", "r²SCAN+rVV10 single point of a molecule in the DFT code, with a search for lower electronic states, 2 runs (2 to 17 atoms): 18 to 45 s each on 8 vCPUs (AMD EPYC).", "r²SCAN+rVV10 relaxation, with the learned potential PET-MAD choosing the steps, 23 runs (148 to 170 atoms): 67 to 3,446 s each on 16 vCPUs (AMD EPYC, Intel Xeon).", "anneals by molecular dynamics, and relaxations with a learned potential, and not DFT, 6 runs (165 to 170 atoms): 55 to 212 s each on one shared H100.", "r²SCAN+rVV10 single point, with a search for lower electronic states, 12 runs (148 to 170 atoms): 1,128 to 5,507 s each on 16 vCPUs (AMD EPYC, Intel Xeon).", "r²SCAN+rVV10 search for a saddle in the DFT code, with the learned potential PET-MAD choosing the steps, 6 runs (165 to 170 atoms): 557 to 2,924 s each on 16 vCPUs (AMD EPYC, Intel Xeon).", "rev-vdW-DF2 single point, with a search for lower electronic states, 5 runs (148 to 170 atoms): 824 to 2,375 s each on 16 vCPUs (AMD EPYC, Intel Xeon).", "optB88-vdW single point, with a search for lower electronic states, 7 runs (148 to 168 atoms): 578 to 3,283 s each on 16 vCPUs (AMD EPYC, Intel Xeon).", "rev-vdW-DF2 single point of a molecule in the DFT code, with a search for lower electronic states, 2 runs (2 to 17 atoms): 12 to 36 s each on 8 vCPUs (AMD EPYC).", "optB88-vdW single point of a molecule in the DFT code, with a search for lower electronic states, 2 runs (2 to 17 atoms): 10 to 38 s each on 8 vCPUs (AMD EPYC).", "a run of the DFT code that needed more memory, 18 runs (163 to 170 atoms): 291 to 3,767 s each on 16 vCPUs (AMD EPYC, Intel Xeon).", "optB88-vdW single point, with a search for lower electronic states, 7 runs (165 to 170 atoms): 468 to 1,393 s each on 32 vCPUs (AMD EPYC, Intel Xeon).", "rev-vdW-DF2 single point, with a search for lower electronic states, 9 runs (163 to 170 atoms): 439 to 1,459 s each on 32 vCPUs (AMD EPYC, Intel Xeon).", "r²SCAN+rVV10 single point, with a search for lower electronic states, 2 runs (165 atoms): 822 to 2,780 s each on 32 vCPUs (AMD EPYC, Intel Xeon).", "r²SCAN+rVV10 held relaxation, with the learned potential PET-MAD choosing the steps (165 atoms): 942 s on 16 vCPUs (Intel Xeon)."]}